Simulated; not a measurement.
{"formula": "V4MoRu3", "space_group": "Pmmm", "property": "Mössbauer parameters", "of": {"nucleus": "99Ru"}, "method": {"name": "r²SCAN", "program": "dft", "known_error": "In our tests its isomer shifts missed 11 measured ones by 0.06 mm/s on average, of a range of 1.9."}, "notes": ["The parameters are for atoms at rest. Velocities are for the γ ray of 89.4 keV. The coupling is eQVzz, for the excited level's tabulated quadrupole moment Q of +231 mb (Stone, IAEA, INDC(NDS)-0833, 2021). A site's number counts its element's sites in the structure's order.", "The hyperfine field rests on the calculated magnetic order, leaves out its orbital and dipolar parts, which can be as large, and isn't given as a value. In our tests on two oxides, with parallel spins, it was 0.9 and 2.9 times the measured one.", "The isomer shift is against Ru metal, from the density at the nucleus by a straight line that is fitted to the measured shifts of 11 sites. Four of those are complex ions, which we calculated in salts of our own choice. We haven't compared this nucleus's calculated couplings with measured ones.", "The gradients are those of the magnetic state, whose order, uneven filling of the orbitals or slight distortion can give a site a gradient or an asymmetry that the structure's symmetry forbids."], "caution": "The crystal's structure or ground state is in some doubt; see the notes after the results.", "values": {"sites": {"Ru1": {"isomer_shift_mm_per_s": 0.05, "quadrupole_coupling_mm_per_s": 0.14, "Vzz_1e21_V_per_m2": 1.84, "asymmetry": 0.28, "Vzz_axis": "along a", "contact_hyperfine_field_T": null}, "Ru2": {"isomer_shift_mm_per_s": 0.11, "quadrupole_coupling_mm_per_s": 0.25, "Vzz_1e21_V_per_m2": 3.22, "asymmetry": 0.03, "Vzz_axis": "along a", "contact_hyperfine_field_T": null}}, "mean_isomer_shift_mm_per_s": 0.09}, "structure": {"cell": {"a": 3.007, "b": 4.25, "c": 8.503}, "sites": [["V", "1a", 0, 0, 0], ["V", "1c", 0, 0, 0.5], ["V", "2r", 0, 0.5, 0.2467], ["Mo", "1f", 0.5, 0.5, 0], ["Ru", "1h", 0.5, 0.5, 0.5], ["Ru", "2s", 0.5, 0, 0.2557]], "relaxed_in": "r²SCAN", "starting_structure": "a calculated one from the Alexandria database"}, "ground_state": {"method": "r²SCAN", "program": "dft", "energy_above_hull_meV_per_atom": 8, "magnetic_order": "ferromagnetic"}, "notes_on_the_results": {"notes": ["At Ru1 the calculation gives a contact hyperfine field of −4.7 T, counted as positive along the crystal's net spin moment.", "At Ru2 the calculation gives a contact hyperfine field of −2.0 T, counted as positive along the crystal's net spin moment.", "By Löwdin's projections, Ru1's d orbitals hold 7.35 electrons, and dxy + dx²−y² − (dxz + dyz)/2 − dz² is +0.01, with z along the axis of Vzz; Ru2's d orbitals hold 7.33 electrons, and dxy + dx²−y² − (dxz + dyz)/2 − dz² is +0.02, with z along the axis of Vzz. These counts move charge from anions to cations, so they compare only between sites with like neighbours, and to about 0.03 electron. A positive imbalance makes Vzz more positive, but uneven p orbitals, which aren't counted, often outweigh it.", "The remaining notes are on the crystal's structure and ground state.", "DFT often gives a metal weak moments that the real one lacks, so this one's may not be real."]}, "run_times": {"this_property": ["r²SCAN single point with electric field gradients, 2 runs (8 atoms, spin-polarised): 77 s (1,728 k-points) and 1.7 min (3,528 k-points) on 16 vCPUs (AMD EPYC).", "r²SCAN single point (8 atoms, 800 k-points, spin-polarised): 35 s on 16 vCPUs (AMD EPYC).", "Together these used 57 vCPU-minutes."]}}